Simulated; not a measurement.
{"formula": "C14H40Si6", "space_group": "P-1", "property": "orbital make-up of the electronic states", "method": {"name": "r²SCAN+rVV10, with Löwdin's projections of the states", "program": "our DFT code", "known_error": "In our tests on 61 crystals, our DFT code and VASP agreed within 0.05 eV on a centre and 1 point on a share nine times in ten, but another choice of orbitals often changes a share by 10 to 60% of itself, and typically moves a centre by 0.1 eV, or by 0.3 for an early metal's d and 0.7 for a metal's p."}, "notes": ["Our DFT code projects the states on free atoms' orbitals, made orthogonal by Löwdin's method, and our own script averages over energy, so counts and shares are approximate.", "A shell's centre is the mean energy of the middle 80% of its filled states, over all its element's atoms, and its marks are the means around their 10% and 90% points. Its count includes its share of the bonds, so a formally empty shell has one too.", "Energies are from the valence-band top, and states are counted down to −12 eV, or −17 for Si 3p and C 2p. A shell may have gaps between its marks, so its centre is a mean and needn't be a level. Weight in a distant band can pull a mark far out, and the centre too.", "The shares of the highest filled and the lowest empty state are means over any states that are degenerate with them. Those within 0.3 eV can differ, since a flatter band nearby can outweigh that state.", "The remaining notes are on the crystal's structure and ground state.", "In a crystal of molecules, the gap in r²SCAN+rVV10 was typically 35 to 45% narrower than by G₀W₀ in our tests."], "caution": "Some of these results are doubtful; see the notes after them.", "structure": {"cell": {"a": 8.38, "b": 8.236, "c": 9.02, "alpha": 103.08, "beta": 92.23, "gamma": 114.08}, "sites": [["Si", "2i", 0.078, 0.109, 0.4148], ["Si", "2i", 0.1029, 0.3147, 0.7642], ["Si", "2i", 0.3372, 0.1045, 0.6728], ["C", "2i", 0.0335, 0.3036, 0.3818], ["C", "2i", 0.0985, 0.291, 0.9665], ["C", "2i", 0.1257, 0.1213, 0.6267], ["C", "2i", 0.2586, 0.1046, 0.2995], ["C", "2i", 0.2825, 0.5486, 0.7759], ["C", "2i", 0.3678, 0.0612, 0.8651], ["C", "2i", 0.4611, 0.6849, 0.3344], ["H", "2i", 0.0023, 0.1559, 0.9729], ["H", "2i", 0.0078, 0.7205, 0.7405], ["H", "2i", 0.0647, 0.3957, 0.0375], ["H", "2i", 0.0675, 0.6747, 0.5551], ["H", "2i", 0.0681, 0.6827, 0.285], ["H", "2i", 0.1549, 0.4315, 0.4152], ["H", "2i", 0.2274, 0.3121, 0.0192], ["H", "2i", 0.2174, 0.0916, 0.1793], ["H", "2i", 0.2558, 0.6539, 0.8543], ["H", "2i", 0.2471, 0.9607, 0.8917], ["H", "2i", 0.2956, -0.0071, 0.3033], ["H", "2i", 0.294, 0.5819, 0.6652], ["H", "2i", 0.3365, 0.9446, 0.5549], ["H", "2i", 0.3537, 0.7231, 0.3648], ["H", "2i", 0.3771, 0.2347, 0.34], ["H", "2i", 0.4109, 0.5611, 0.8214], ["H", "2i", 0.4149, 0.1878, 0.9583], ["H", "2i", 0.4675, 0.0076, 0.8662], ["H", "2i", 0.4141, 0.5831, 0.2225], ["H", "2i", 0.4843, 0.6173, 0.4185]], "relaxed_in": "r²SCAN+rVV10", "starting_structure": "a measured one from the Crystallography Open Database"}, "values": {"filled_shells": {"Si 3p": {"electrons_per_atom": 2.0, "centre_eV": null, "lower_mark_eV": null, "upper_mark_eV": -0.7}, "C 2p": {"electrons_per_atom": 3.7, "centre_eV": -3.29, "lower_mark_eV": -5.4, "upper_mark_eV": -0.8}, "H 1s": {"electrons_per_atom": 0.8, "centre_eV": -4.53, "lower_mark_eV": -11.2, "upper_mark_eV": -1.6}}, "shares_within_0.3_eV_of_the_valence_band_top_percent": {"C 2p": 72, "Si 3p": 14, "H 1s": 8, "the rest": 6}, "shares_within_0.3_eV_of_the_conduction_band_bottom_percent": {"H 1s": 37, "Si 3p": 15, "C 2p": 3, "the rest": 44}, "shares_of_the_highest_filled_state_percent": {"C 2p": 77, "Si 3p": 12, "H 1s": 5, "the rest": 6}, "shares_of_the_lowest_empty_state_percent": {"H 1s": 38, "Si 3p": 15, "C 2p": 3, "the rest": 45}}, "ground_state": {"method": "r²SCAN+rVV10", "program": "our DFT code", "energy_above_hull_meV_per_atom": 52, "magnetic_order": "none"}, "notes_on_the_results": {"notes": ["Part of Si 3p lies far down, among the s bands, which pull its lower mark down to −11.5 eV, and can pull its centre too, which comes out at −3.76 eV, so neither is given as a value.", "The rest of the states lies in shells that aren't named, such as most elements' outer s, or in no orbital, as between the atoms. At the conduction-band bottom it is so large that the named shells are a poor description.", "The remaining notes are on the crystal's structure and ground state.", "Its volume ends 7% smaller than in the measured structure from which it began. The calculation leaves out thermal and zero-point expansion."]}, "run_times": {"this_property": ["Our DFT code, r²SCAN+rVV10 single point with density of states (60 atoms, 48 k-points, 448-point k-mesh for the density of states): 91 s on 16 vCPUs (AMD EPYC)."]}}